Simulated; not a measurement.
{"formula": "Y3Ir2Si", "space_group": "Pnma", "property": "Mössbauer parameters", "of": {"nucleus": "193Ir"}, "method": {"name": "r²SCAN", "program": "dft", "known_error": "These runs use's own PAW data, which differ from the ground state's."}, "notes": ["Spin–orbit coupling is left out, which can move the gradients at and beside Ir. In our tests it moved some heavy elements' by next to nothing, and Bi's in Bi₂Se₃ by over half."], "structure": {"cell": {"a": 11.443, "b": 3.914, "c": 12.031}, "sites": [["Y", "4c", 0.0599, 0.25, 0.1151], ["Y", "4c", 0.1947, 0.25, 0.8067], ["Y", "4c", 0.3731, 0.25, 0.0548], ["Ir", "4c", 0.303, 0.25, 0.4773], ["Ir", "4c", 0.4763, 0.25, 0.8135], ["Si", "4c", 0.1238, 0.25, 0.3602]], "relaxed_in": "r²SCAN", "starting_structure": "a calculated one from the Alexandria database"}, "values": {"sites": {"Ir1": {"isomer_shift_mm_per_s": 2.19, "quadrupole_splitting_mm_per_s": -4.6, "Vzz_1e21_V_per_m2": -29.5, "asymmetry": 0.27, "Vzz_axis": "towards a neighbouring Si"}, "Ir2": {"isomer_shift_mm_per_s": 1.7, "quadrupole_splitting_mm_per_s": 1.17, "Vzz_1e21_V_per_m2": 7.09, "asymmetry": 0.66, "Vzz_axis": "at 81° to its shortest bond (to Si)"}}, "mean_isomer_shift_mm_per_s": 1.94}, "ground_state": {"method": "r²SCAN", "program": "dft", "energy_above_hull_meV_per_atom": 85, "magnetic_order": "none"}, "notes_on_the_results": {"notes": ["The parameters are for atoms at rest. Velocities are for the γ ray of 73 keV. The splitting has the sign of eQVzz, for the ground level's tabulated quadrupole moment Q of +751 mb (Stone, IAEA, INDC(NDS)-0833, 2021). A site's number counts its element's sites in the structure's order.", "By Löwdin's projections in the DFT code, Ir1's d orbitals hold 8.19 electrons, and dxy + dx²−y² − (dxz + dyz)/2 − dz² is +0.09, with z along the axis of Vzz; Ir2's d orbitals hold 8.17 electrons, and dxy + dx²−y² − (dxz + dyz)/2 − dz² is −0.12, with z along the axis of Vzz. These counts move charge from anions to cations, so they compare only between sites with like neighbours, and to about 0.03 electron. A positive imbalance makes Vzz more positive, but uneven p orbitals, which aren't counted, often outweigh it.", "The isomer shift is against Ir metal, from the density at the nucleus by a straight line that is fitted to the measured shifts of 7 sites. So few sites make the known error itself unsure, and five of them are complex ions, which we calculated in salts of our own choice."]}, "run_times": {"this_property": ["r²SCAN single point with electric field gradients (24 atoms, 352 k-points): 6.3 min on 4 vCPUs (Intel Xeon).", "r²SCAN single point with electric field gradients on a coarser k-mesh as a check (24 atoms, 162 k-points): 3.6 min on 4 vCPUs (Intel Xeon).", "r²SCAN single point (24 atoms, 162 k-points): 38 s on 16 vCPUs (Intel Xeon).", "Together these used 50 vCPU-minutes."]}}